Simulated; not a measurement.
{"material": "amorphous Al₆₁Ti₂₉La₁₀ oxide", "family": "amorphous high-κ oxides", "design": {"base": "Al", "second": "La", "second_percent": 10, "third": "Ti", "third_percent": 29, "fourth": null, "fourth_percent": 0, "nitrogen": 0}, "nominal_atomic_percent": {"Al": 23.06, "La": 3.78, "O": 62.19, "Ti": 10.96}, "method": "The learned potential PET-MAD-S 1.6 cooled 6 melts of about 100 atoms (starting temperature 3200 to 3800 K) at 70 to 84 K/ps, with its pressure corrected to DFT's, to 45% of their starting temperature, and then to 300 K in a few ps. r²SCAN+rVV10 then relaxed each glass's atoms and volume at 0 K. Springs kept the hot anions from pairing. So fast a quench leaves more disorder than a real glass has, and the composition may really crystallise or unmix. VASP then calculated the cells in r²SCAN+rVV10 at one k-point, without spin. A cell counts as relaxed if no force is over 0.15 eV/Å. A learned potential proposes how the ions follow a strain or a field, and directions in which it slides are pinned. That can leave one cell's modulus a fifth too high. The moduli are Voigt's averages, an upper bound. Neighbours are counted within 1.32 times the cation's usual distance to its three nearest anions, and their means are over the cations. The mean bond length averages each kind of bond's median. The formation energy is from the elements' crystals and molecules, whose runs had their own cutoff and k-meshes, with no correction. The electrons' responses are plain r²SCAN's. The spectrum is of independent electrons on a finer mesh, with the empty bands raised by HSE06's shift. Tauc's line is fitted where α is 30,000 to 200,000 per cm, and no gap is given where it ends well below the cells' lowest transitions. The index is at 633 nm, from ε∞ in a finite field, with that spectrum's dispersion.", "check_against_measurements": {"summary": "Against measurements on dense films and bulk glasses of oxides and oxynitrides, this method's mean error, and its root-mean-square error in a change, were: density 1% low and 5% (45 cases); Young's modulus 18% low and 21% (29 cases); index 1% high and 3% (34 cases); dielectric constant κ 3% low and 37% (76 cases); Tauc gap 13% low and 23% (31 cases, and 1 with no value). Over amorphous materials of all sorts, they were 1% high and 2% for 50 bond lengths, and 1% high and 13% for 53 coordination numbers. No formation energy or thermal conductivity was compared.", "properties": {"density": {"bar": "met", "least_change_taken_as_resolved": "12%"}, "Young's modulus": {"bar": "missed, with an error in a change of 21% (23% among films), against a bar of 11% and 64% for predicting no change", "least_change_taken_as_resolved": "26%"}, "refractive index": {"bar": "missed, with an error in a change of 4.1% among films, against a bar of 3.5% and 19% for predicting no change", "least_change_taken_as_resolved": "7%"}, "dielectric constant κ": {"bar": "missed, with an error in a change of 37% (45% among films), against a bar of 15% and 90% for predicting no change", "least_change_taken_as_resolved": "57%"}, "Tauc gap": {"bar": "missed, with an error in a change of 23%, against a bar of 9% and 39% for predicting no change", "least_change_taken_as_resolved": "26%"}, "mean bond length": {"bar": "missed, with an error in a change of 2.7% among films, against a bar of 2% and 22% for predicting no change", "least_change_taken_as_resolved": "4%"}, "mean coordination number": {"bar": "missed, with an error in a change of 13% (15% among films), against a bar of 10% and 69% for predicting no change", "least_change_taken_as_resolved": "17%"}}}, "density_g_per_cm3": {"mean": 3.899, "standard_error": 0.042, "cells": 6}, "youngs_modulus_gpa": {"mean": 133.335, "standard_error": 6.564, "cells": 6}, "refractive_index": {"mean": 1.96, "standard_error": 0.009, "cells": 4}, "static_dielectric_constant": {"mean": 16.177, "standard_error": 0.691, "cells": 4}, "tauc_gap_ev": {"mean": 4.379, "standard_error": 0.044, "cells": 4}, "mean_coordination": {"mean": 5.237, "standard_error": 0.057, "cells": 6}, "mean_bond_length_angstrom": {"mean": 1.958, "standard_error": 0.004, "cells": 6}, "formation_energy_ev_per_atom": {"mean": -3.317, "standard_error": 0.004, "cells": 6}, "reuss_lower_bound_on_youngs_modulus_gpa": 115.125, "neighbours": {"Al": {"O": {"number": 4.712, "median_distance_angstrom": 1.819}}, "La": {"O": {"number": 7.913, "median_distance_angstrom": 2.523}}, "O": {"Al": {"number": 1.747, "median_distance_angstrom": 1.819}, "La": {"number": 0.485, "median_distance_angstrom": 2.523}, "Ti": {"number": 0.952, "median_distance_angstrom": 1.926}}, "Ti": {"O": {"number": 5.409, "median_distance_angstrom": 1.926}}}, "spectrum": {"note": "Near and below the gap it includes the defect states that so fast a quench leaves.", "photon_energy_ev": [3.4, 3.9, 4.4, 4.9, 5.4, 5.9, 6.4, 6.9, 7.4], "epsilon_2": [0.0, 0.0, 0.051, 0.469, 1.57, 2.446, 2.723, 2.687, 2.96]}, "notes_on_the_results": {"remarks": ["HSE06's highest filled and lowest empty levels at Γ, which may be a defect's, lie 4.32, 4.16, 4.28, 4.42 eV apart in the cells. It puts the six levels on each side of the gap 1.26 eV further apart, on average, than r²SCAN does.", "Tauc's line is fitted to the cells' mean r²SCAN spectrum of independent electrons, raised by that much, where α is 30,000 to 200,000 cm⁻¹. α first reaches 10,000 cm⁻¹ at 4.60 eV and 100,000 cm⁻¹ at 5.15 eV.", "The cells' own indices are 1.974, 1.936, 1.957, 1.972, and those cells' mean density is 3.916 g/cm³."]}, "run_times": ["melt and quench on the learned potential PET-MAD-S 1.6 (with VASP's single points, to correct its pressure), 6 runs (98 to 103 atoms): 4,342 to 10,745 s each on 4 vCPUs (AMD EPYC, Intel Xeon).", "r²SCAN+rVV10 relaxation in VASP, 6 runs (98 to 103 atoms): 413 to 1,506 s each on 16 vCPUs (AMD EPYC, Intel Xeon).", "r²SCAN response to a field in VASP, 4 runs (98 to 103 atoms): 2,186 to 3,036 s each on 16 vCPUs (AMD EPYC).", "r²SCAN+rVV10 force constants in VASP, 4 runs (98 to 103 atoms): 530 to 1,063 s each on 16 vCPUs (AMD EPYC, Intel Xeon).", "r²SCAN+rVV10 elastic constants in VASP, 6 runs (98 to 103 atoms): 768 to 1,356 s each on 16 vCPUs (AMD EPYC, Intel Xeon).", "HSE06 levels in VASP, 4 runs (98 to 103 atoms): 171 to 311 s each on 16 vCPUs (AMD EPYC, Intel Xeon).", "r²SCAN optical spectrum in VASP, 4 runs (98 to 103 atoms): 472 to 875 s each on 16 vCPUs (AMD EPYC)."]}